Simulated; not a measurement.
{"formula": "Rb2AgBrF8", "space_group": "Immm", "property": "spin–orbit splittings at the band edges", "method": {"name": "r²SCAN with spin–orbit coupling", "program": "dft", "known_error": "In our tests on 11 semiconductors with no atom heavier than tellurium, r²SCAN's split-off energies were typically 5% under the measured ones (in Carrier and Wei, arXiv:cond-mat/0403409), while its gaps are usually too narrow, and its spin splittings have had only one test against measurement (Sakano et al., arXiv:1205.3005)."}, "notes": ["The bands, and so the gap, were made self-consistent with spin–orbit coupling, with no atom moved.", "The crystal has an inversion, which with time reversal keeps every level twofold, so no band's spins are split.", "Coordinates of k are in the reciprocal axes of the conventional cell.", "The remaining notes are on the crystal's structure and ground state.", "r²SCAN puts Cu's and Ag's filled d levels too high, so such a compound's gap is typically 1 to 2 eV too narrow, and can close."], "values": {"r²SCAN_gap_without_the_coupling_eV": 1.47, "r²SCAN_gap_with_the_coupling_eV": 1.48, "valence_top_at": "near k = (0.5, 0, 0.08)", "conduction_bottom_at": "zone-boundary point k = (0, 0.5, 0.5)", "valence_spin_splitting_meV": 0, "valence_spin_splitting_coefficient_α_eV_Å": 0, "conduction_spin_splitting_meV": 0, "conduction_spin_splitting_coefficient_α_eV_Å": 0}, "structure": {"cell": {"a": 5.088, "b": 6.447, "c": 12.172}, "sites": [["Rb", "4i", 0, 0, 0.2186], ["Ag", "2b", 0, 0.5, 0.5], ["Br", "2d", 0.5, 0, 0.5], ["F", "4g", 0, 0.2024, 0], ["F", "4j", 0.5, 0, 0.3423], ["F", "8l", 0, 0.2961, 0.3846]], "relaxed_in": "r²SCAN", "starting_structure": "a calculated one, made by putting other elements into a structure from the Materials Project or the Crystallography Open Database and relaxing it with the learned potential PET-OMat"}, "ground_state": {"method": "r²SCAN", "program": "dft", "energy_above_hull_meV_per_atom": 2, "magnetic_order": "none"}, "notes_on_the_results": {"notes": ["Without the coupling, neither edge is a threefold level that lies clear of the other bands, so no split-off energy is given."]}, "run_times": {"this_property": ["r²SCAN+SOC single point with band energies (12 atoms, 48 k-points, with a search for the band edges over many further k-points): 11 s on 16 vCPUs (Intel Xeon)."]}}